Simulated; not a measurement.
{"formula": "Ca2LaTaN4", "space_group": "Pmn2_1", "property": "band gap", "method": {"name": "HSE06, without phonons or spin–orbit coupling, but for the values that name the coupling", "program": "dft", "known_error": "In our tests on 150 semiconductors to which it gave 1 to 4 eV, HSE06 missed the measured gap by 0.3 eV on average, and was up to about 1 eV too narrow in ionic ones."}, "notes": ["The change that spin–orbit coupling makes to the gap is from HSE06 made self-consistent with it.", "Coordinates of k are in the reciprocal axes of the conventional cell."], "structure": {"cell": {"a": 7.709, "b": 6.746, "c": 5.414}, "sites": [["Ca", "4b", 0.2468, 0.1661, 0], ["La", "2a", 0, 0.3498, 0.4983], ["Ta", "2a", 0, 0.6813, 0.0288], ["N", "2a", 0, 0.3929, 0.9641], ["N", "2a", 0, 0.6822, 0.3834], ["N", "4b", 0.2187, 0.8173, 0.9446]], "relaxed_in": "r²SCAN", "starting_structure": "a calculated one from the Alexandria database"}, "values": {"band_gap_eV": 3.2, "gap_type": "direct", "valence_top_at": "zone-boundary point k = (0, 0.5, 0)", "conduction_bottom_at": "zone-boundary point k = (0, 0.5, 0)", "least_direct_gap_eV": 3.2, "band_gap_with_spin_orbit_eV": 3.19, "least_direct_gap_with_spin_orbit_eV": 3.19}, "ground_state": {"method": "r²SCAN", "program": "dft", "energy_above_hull_meV_per_atom": 0, "band_gap_eV": 2.53, "band_gap_with_spin_orbit_eV": 2.52, "magnetic_order": "none"}, "run_times": {"this_property": ["HSE06 single point with band energies, 2 runs (16 atoms): 21 s (3×3×3 k-mesh, bands at 2 k-points) and 37 s (54 k-points, bands at 6 k-points) on 16 vCPUs (AMD EPYC).", "HSE06+SOC single point with band energies (16 atoms, 3×3×3 k-mesh, bands at 2 k-points): 1.8 min on 32 vCPUs (AMD EPYC).", "Together these used 72 vCPU-minutes."]}}